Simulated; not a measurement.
{"formula": "CdGa4Sb4Se", "space_group": "R3m", "property": "point defect", "of": {"defect": "C on Sb's site", "site": ["Sb", "3a", 0, 0, 0.7481]}, "method": {"name": "DD-RSH-CAM supercell at one k-point, with the atoms held where r²SCAN+rVV10 left them after a search in PBEsol, and corrected for its size", "program": "VASP 6.6.1, with our DFT code for the band gap and the permittivities, and pydefect 0.10.1 for the correction", "known_error": "Four deep acceptors' levels were 0.4 to 1.2 eV deeper than measured."}, "notes": ["Those differ slightly, which adds to the error of any difference between the runs, and can by itself fail a check.", "Only the nearest neighbours are listed, so longer bonds may be left out.", "A shallow level's depth isn't the hybrid's own, since the model takes its mass and permittivity from the study in r²SCAN.", "The remaining notes are on the crystal's structure and ground state.", "The ground state's two gaps alone don't show whether spin–orbit coupling has inverted the bands.", "With spin–orbit coupling a gap in r²SCAN+rVV10 is usually too narrow, unless the bands are inverted, so it needn't be nearer the real one than the gap without."], "caution": "Some of these results are doubtful; see the notes after them.", "structure": {"cell": {"a": 4.312, "c": 53.007}, "sites": [["Cd", "3a", 0, 0, 0], ["Ga", "3a", 0, 0, 0.1981], ["Ga", "3a", 0, 0, 0.3986], ["Ga", "3a", 0, 0, 0.5979], ["Ga", "3a", 0, 0, 0.7982], ["Sb", "3a", 0, 0, 0.1481], ["Sb", "3a", 0, 0, 0.5479], ["Sb", "3a", 0, 0, 0.7481], ["Sb", "3a", 0, 0, 0.9478], ["Se", "3a", 0, 0, 0.3526]], "relaxed_in": "r²SCAN+rVV10", "starting_structure": "a calculated one, made by putting other elements into a structure from the Materials Project or the Crystallography Open Database and relaxing it with the learned potential PET-OMat"}, "values": {"host_band_gap_eV": 0.91, "stable_charges": [0, -1], "transition_levels": [{"charges": "0/-1", "above_valence_band_eV": 0.03, "below_conduction_band_eV": 0.88, "kind": "shallow acceptor"}]}, "ground_state": {"method": "r²SCAN+rVV10", "program": "our DFT code", "energy_above_hull_meV_per_atom": 7, "magnetic_order": "none"}, "notes_on_the_results": {"notes": ["Charges from +1 to −1 were calculated, in a supercell of 70 atoms whose images lie 11.4 Å apart. There, at one mean-value k-point, away from Γ, VASP relaxed ten defect structures with PBEsol, and then, with r²SCAN+rVV10, the best at each charge that the defect held. A relaxation stops, often at its first step in the second functional, once it is predicted to gain under 4 meV more in the first or 8 meV in the second, and that gain is counted. One that runs out of steps may have up to 50 meV left. The size correction (after Kumagai and Oba) uses a static permittivity of 13.3, from our DFT code's perturbation theory with r²SCAN. That functional gives this crystal a direct gap of only 0.47 eV, so the permittivity is a rough one, from a coarse k-mesh that avoids the points of high symmetry. Of three sites it is on the one that is lowest at a charge of −1, by 0.29 and 0.64 eV in PBEsol. Its other charges were started only there, and on another site its levels may differ. Of the four sites that Sb has, only three were calculated.", "VASP then ran DD-RSH-CAM on two of the defect's structures and on the perfect cell, with the atoms held. Those are the states that were stable in r²SCAN or might become so, and the hybrid hasn't tested any other charge. The valence-band top is the perfect cell's highest level, moved by r²SCAN's step from its k-point to the true top, and the gap of 0.9 eV is DD-RSH-CAM's by our DFT code. These values leave out spin–orbit coupling, which narrows the ground state's gap by 0.21 eV. DD-RSH-CAM's share of exact exchange falls from 100% at short range to 8% at long range, which is the inverse of the crystal's electronic permittivity, and is half way between at 0.4 Å.", "As the Fermi level rises through the gap, the defect's charge goes from 0 to −1. (0/−1) is shallow: no deeper state of its hole was found, and a hydrogen-like model with a calculated band mass of 0.35 free-electron masses binds it by roughly 0.026 eV. No positive state was found to be stable in the gap.", "Counting from the valence-band top, the study from r²SCAN+rVV10's energies, in HSE06's gap of 0.8 eV, has (0/−1) shallow, about 0.026 eV from the valence-band top by a hydrogen-like model.", "At a charge of −1, it has 4 Ga at 2.05 to 2.08 Å, where Sb had 4 Ga at 2.64 Å.", "In DD-RSH-CAM some of the charge is in a band at a charge of 0, so that state is left out.", "These further numbers aren't settled. A state at a charge of 0 isn't counted, since some of the charge is in a band. If it is counted, then by DD-RSH-CAM's own states, at 0 and −1, (0/−1) lies 0.04 eV inside the valence band. The energy of so spread a hole depends on the cell. At its one k-point, the perfect crystal's highest filled level lies 0.28 eV below the valence-band top, and the hole gains up to 0.11 eV by exchange with itself.", "The remaining notes are on the crystal's structure and ground state.", "In r²SCAN+rVV10, a gap as narrow as this crystal's is often half the real one, or less."]}, "run_times": {"this_property": ["Our DFT code, r²SCAN DFPT permittivity and Born charges with their ground state (10 atoms, 169 k-points, 1,352-point k-mesh for the density and further k-points of its own for the field's response): 5.6 min on 16 vCPUs (AMD EPYC).", "Our DFT code, RPA@r²SCAN dielectric matrix at one q-point with its ground state (10 atoms, 4 k-points, 1,187 empty bands, 150 eV screening cutoff): 27 s on 16 vCPUs (AMD EPYC).", "Our DFT code, DD-RSH-CAM single point (10 atoms, 64 k-points): 94 s on 16 vCPUs (AMD EPYC).", "Our DFT code, DD-RSH-CAM's screened stand-in single point with band energies (10 atoms, 64 k-points, bands at 3 k-points): 2.6 min on 16 vCPUs (AMD EPYC).", "Our DFT code, r²SCAN single point, 2 runs (10 atoms): 5 s (49 k-points) and 10 s (169 k-points) on 4 vCPUs (AMD EPYC 9R45).", "Our DFT code, r²SCAN single point with band energies, 2 runs (10 atoms, 100 k-points): 11 s (bands at 20 k-points) and 19 s (bands at 55 k-points) on 4 vCPUs.", "Our DFT code, HSE06 single point with band energies (10 atoms, 64 k-points, bands at 3 k-points): 2.7 min on 16 vCPUs (AMD EPYC).", "Our DFT code, r²SCAN single point with band energies (10 atoms, 100 k-points, bands at 4 k-points): 11 s on 4 vCPUs (AMD EPYC).", "Our DFT code, r²SCAN DFPT permittivity and Born charges with their ground state (10 atoms, 25 k-points): 5.5 min on 4 vCPUs (AMD EPYC).", "Our DFT code, r²SCAN DFPT Γ-point phonons with their ground state (10 atoms, 25 k-points): 6.0 min on 16 vCPUs (AMD EPYC).", "pydefect, finite-size charge corrections, 10 runs: 2 to 4 s each on 4 vCPUs (AMD EPYC), summing to 30 s.", "Its runs, timed or not, include those on the perfect crystal, and the semilocal search for the defect's structures."]}}